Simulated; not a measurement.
{"formula": "BaGd2Te4", "space_group": "Pnma", "property": "band gap and magnetic moments under pressure", "method": {"name": "r²SCAN+rVV10, from cells of slightly less and more volume with the shape and atoms relaxed, at 0 K", "program": "dft", "known_error": "In our tests of r²SCAN on nine mostly stiff crystals without moments, the gap's dE/d ln V was on average 1.0 eV from the measured one and its dE/dP 7 meV per GPa, though a soft crystal's error per GPa can be many times that, and those tests say nothing of a magnet's slopes."}, "notes": ["The slopes leave out spin–orbit coupling, which can change them.", "The remaining notes are on the crystal's structure and ground state.", "Without spin–orbit coupling, a narrow gap in r²SCAN+rVV10 of a compound of Sb, Te, Hg or Tl can be too wide as well as too narrow.", "With spin–orbit coupling a gap in r²SCAN+rVV10 is usually too narrow, so it needn't be nearer the real one than the gap without.", "r²SCAN+rVV10 can choose the wrong magnetic order, or give one to a crystal that really has none."], "caution": "The crystal's structure or ground state is in some doubt; see the notes after the results.", "values": {"gap_slope_with_pressure_meV_per_GPa": -71.2, "gap_slope_with_log_volume_eV": 3.02, "least_direct_gap_slope_with_log_volume_eV": 3.02, "log_moment_slope_with_log_volume": 0.01, "hydrostatic_bulk_modulus_GPa": 42.4}, "structure": {"cell": {"a": 13.74, "b": 4.492, "c": 16.298}, "sites": [["Ba", "4c", 0.2396, 0.25, 0.1683], ["Gd", "4c", 0.0616, 0.25, 0.3908], ["Gd", "4c", 0.081, 0.25, 0.9031], ["Te", "4c", 0.0901, 0.25, 0.5777], ["Te", "4c", 0.2944, 0.25, 0.8355], ["Te", "4c", 0.3708, 0.25, 0.5288], ["Te", "4c", 0.4742, 0.25, 0.2838]], "relaxed_in": "r²SCAN+rVV10", "starting_structure": "a measured one from the Crystallography Open Database"}, "ground_state": {"method": "r²SCAN+rVV10", "program": "dft", "energy_above_hull_meV_per_atom": 0, "band_gap_eV": 1.11, "band_gap_with_spin_orbit_eV": 0.92, "magnetic_order": "antiferromagnetic", "kind_of_order_is_decided_in_this_method": false}, "notes_on_the_results": {"notes": ["With 2% less and more volume (steps of 0.02 in ln V), and the shape and atoms relaxed, in the same magnetic order, the pressure changes by +0.88 and −0.82 GPa, which is a bulk modulus of 42.4 GPa. Each 1% of volume changes a by 0.41%, b by 0.31% and c by 0.28%.", "The r²SCAN+rVV10 gap changes by −62 meV when squeezed and by +59 meV when stretched, so dE/d ln V is 3.02 eV and dE/dP is −71.2 meV per GPa.", "The gap stays direct, so the least direct gap has nearly the same slope.", "The integral of the spin density's size, which is 2.06 μB per atom, changes by −0.03% when squeezed and by +0.03% when stretched, so d ln m/d ln V is 0.01.", "The remaining notes are on the crystal's structure and ground state.", "The magnetic order is undecided, since the lowest states are too close to rank with confidence.", "The gap depends on the order: in r²SCAN+rVV10 and on the same k-points, another state, with a net moment of 3.5 μB per formula unit, has a gap that is 0.06 eV narrower.", "The ground state's band edges weren't searched for again with spin–orbit coupling, so its gap with that may be too wide."]}, "run_times": {"this_property": ["r²SCAN+rVV10 relaxation in a fixed cell, 6 runs (28 atoms, 60 k-points, spin-polarised): from 2.5 min (4 steps) to 3.2 min (5 steps) on 16 vCPUs (AMD EPYC), summing to 17 min.", "r²SCAN+rVV10 single point with band energies, 3 runs (28 atoms, 60 k-points, bands at 21 k-points, spin-polarised): 94 to 97 s each on 16 vCPUs (AMD EPYC), summing to 4.8 min.", "Together these used 5.8 vCPU-hours."]}}